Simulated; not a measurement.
{"formula": "Ni6CuGa3", "space_group": "P2_1/m", "property": "electric field gradients and quadrupole couplings", "method": {"name": "r²SCAN", "program": "our DFT code", "known_error": "In our tests on 74 crystals, 83 quadrupole couplings of various elements lay typically 10% from the measured ones, and within 25% four times in five, though small ones can be far off."}, "notes": ["The gradients are for atoms at rest. Vzz is the tensor's principal value of largest size. A coupling is the size of eQVzz/h, for the isotope's tabulated quadrupole moment Q (Stone, IAEA, INDC(NDS)-0833, 2021). A site's number counts its element's sites in the structure's order."], "caution": "Some of these results are doubtful; see the notes after them.", "structure": {"cell": {"a": 6.718, "b": 4.111, "c": 8.845, "beta": 111.49}, "sites": [["Ni", "2e", 0.014, 0.25, 0.1757], ["Ni", "2e", 0.0135, 0.25, 0.6794], ["Ni", "2e", 0.2129, 0.25, 0.4749], ["Ni", "2e", 0.4136, 0.25, 0.2761], ["Ni", "2e", 0.6113, 0.25, 0.0738], ["Ni", "2e", 0.808, 0.25, 0.8684], ["Cu", "2e", 0.6121, 0.25, 0.5712], ["Ga", "2e", 0.2003, 0.25, 0.9801], ["Ga", "2e", 0.4236, 0.25, 0.7751], ["Ga", "2e", 0.8257, 0.25, 0.3798]], "relaxed_in": "r²SCAN", "starting_structure": "a calculated one from the Alexandria database"}, "values": {"sites": {"Ni1": {"Vzz_1e21_V_per_m2": -0.96, "asymmetry": 0.15, "isotope": "61Ni", "quadrupole_coupling_size_MHz": 3.76, "highest_NQR_line_MHz": 1.89}, "Ni2": {"Vzz_1e21_V_per_m2": 1.1, "asymmetry": 0.41, "isotope": "61Ni", "quadrupole_coupling_size_MHz": 4.31, "highest_NQR_line_MHz": 2.21}, "Ni3": {"Vzz_1e21_V_per_m2": 1.13, "asymmetry": 0.82, "isotope": "61Ni", "quadrupole_coupling_size_MHz": 4.43, "highest_NQR_line_MHz": 2.45}, "Ni4": {"Vzz_1e21_V_per_m2": 1.4, "asymmetry": 0.51, "isotope": "61Ni", "quadrupole_coupling_size_MHz": 5.48, "highest_NQR_line_MHz": 2.86}, "Ni5": {"Vzz_1e21_V_per_m2": -1.71, "asymmetry": 0.38, "isotope": "61Ni", "quadrupole_coupling_size_MHz": 6.71, "highest_NQR_line_MHz": 3.43}, "Ni6": {"Vzz_1e21_V_per_m2": -1.99, "asymmetry": 0.96, "isotope": "61Ni", "quadrupole_coupling_size_MHz": 7.81, "highest_NQR_line_MHz": 4.47}, "Cu": {"Vzz_1e21_V_per_m2": 1.6, "asymmetry": 0.01, "Vzz_axis": "towards a neighbouring Ga", "isotope": "63Cu", "quadrupole_coupling_size_MHz": 8.52, "highest_NQR_line_MHz": 4.26}, "Ga1": {"Vzz_1e21_V_per_m2": 1.96, "asymmetry": 0.4, "isotope": "69Ga", "quadrupole_coupling_size_MHz": 8.11, "highest_NQR_line_MHz": 4.16}, "Ga2": {"Vzz_1e21_V_per_m2": 1.15, "asymmetry": 0.71, "isotope": "69Ga", "quadrupole_coupling_size_MHz": 4.74, "highest_NQR_line_MHz": 2.56}, "Ga3": {"Vzz_1e21_V_per_m2": -1.96, "asymmetry": 0.57, "isotope": "69Ga", "quadrupole_coupling_size_MHz": 8.11, "highest_NQR_line_MHz": 4.27}}}, "ground_state": {"method": "r²SCAN", "program": "our DFT code", "energy_above_hull_meV_per_atom": 53, "magnetic_order": "none"}, "notes_on_the_results": {"notes": ["By Löwdin's projections, Cu's d orbitals hold 9.74 electrons, and dxy + dx²−y² − (dxz + dyz)/2 − dz² is +0.02, with z along the axis of Vzz. These counts move charge from anions to cations, so they compare only between sites with like neighbours, and to about 0.03 electron. A positive imbalance makes Vzz more positive, but uneven p orbitals, which aren't counted, often outweigh it.", "The gradient at Ni1, Ni2, Ni3, Ni4, Ni5 and Ni6 is less sure than the known error says. In our repeats of gradients over 0.3 × 10²¹ V/m² that passed our other checks, our DFT code's and VASP's sizes differed by over a quarter at 17 of 48 sites of Ni and 12 of 44 of Ir, against 4% of all others.", "At Ni1, Ni2, Ni3, Ni4, Ni5, Ni6, Ga1, Ga2 and Ga3, a coarser mesh of k-points may change the gradient by up to a quarter, or by 0.04 × 10²¹ V/m² where it is small.", "Where the asymmetry is near 1, Vzz's sign and axis say little."]}, "run_times": {"this_property": ["Our DFT code, r²SCAN single point with electric field gradients, 2 runs (20 atoms): 61 s (378 k-points) and 3.4 min (880 k-points) on 16 vCPUs (Intel Xeon).", "Our DFT code, r²SCAN single point (20 atoms, 378 k-points): 75 s on 16 vCPUs (Intel Xeon).", "Together these used 90 vCPU-minutes."]}}